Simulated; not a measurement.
{"formula": "Au2Zn4Sn", "space_group": "P4_2/mnm", "property": "plasma frequency and Fermi velocity", "method": {"name": "r²SCAN", "program": "The DFT code and BoltzTraP2 26.3.1", "known_error": "In our tests on 28 metals, its plasma frequencies missed the measured ones by 13% in the median and were mostly too high, most of all in the magnets Fe and FeSn, at 1.7 and 2.6 times the measured."}, "notes": ["BoltzTraP2 interpolated the bands from 567 irreducible k-points. The sums over the Fermi surface are at 300 K, without spin–orbit coupling. The plasma frequency is Drude's, unscreened. All electrons are taken to have one mean free path λ, which isn't calculated. Correlations that make electrons heavier are left out."], "caution": "The crystal's structure or ground state is in some doubt; see the notes after the results.", "structure": {"cell": {"a": 8.646, "c": 3.351}, "sites": [["Au", "4f", 0.2949, 0.2949, 0], ["Zn", "8i", 0.1629, 0.5669, 0], ["Sn", "2a", 0, 0, 0]], "relaxed_in": "r²SCAN", "starting_structure": "a calculated one from the Alexandria database"}, "values": {"plasma_frequency_eV": 5.65, "rms_fermi_velocity_1e5_m_per_s": 8.32, "resistivity_times_mean_free_path_1e-16_ohm_m2": 13.9, "lowest_plasma_frequency_eV": 5.54, "highest_plasma_frequency_eV": 5.87, "resistivity_times_mean_free_path_along_best_axis_1e-16_ohm_m2": 12.9, "resistivity_times_mean_free_path_along_worst_axis_1e-16_ohm_m2": 14.4}, "ground_state": {"method": "r²SCAN", "program": "dft", "energy_above_hull_meV_per_atom": 99, "magnetic_order": "none"}, "notes_on_the_results": {"notes": ["The plasma frequency is 5.54 eV in the ab plane and 5.87 along c, with a root mean square of 5.65. On their own k-mesh, these sums have 0.32 states per eV and atom at the Fermi level.", "The resistivity times λ is 14.4 × 10⁻¹⁶ Ω m² in the ab plane and 12.9 along c, with a harmonic mean of 13.9.", "The remaining notes are on the crystal's structure and ground state.", "Started from a learned potential's guess instead, DFT relaxes the crystal into another form, with space group P4_2/mnm and 17.73 Å³ per atom, which is 15 meV per atom lower, and which the energy above the hull doesn't count."]}, "run_times": {"this_property": ["r²SCAN single point with band energies, 7 runs (14 atoms, 192 k-points): from 14 s (bands at 45 k-points) to 89 s (bands at 567 k-points) on 16 vCPUs (Intel Xeon), summing to 4.0 min.", "BoltzTraP2, band interpolation and Boltzmann transport, 4 runs (14 atoms): from 10 s (7 bands, 45 irreducible k-points) to 15 s (8 bands, 567 irreducible k-points) on 4 vCPUs (Intel Xeon), summing to 51 s.", "Together these used 68 vCPU-minutes."]}}